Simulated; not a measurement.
{"formula": "HfTi2Al5", "space_group": "I4/mmm", "property": "plasma frequency and Fermi velocity", "method": {"name": "r²SCAN", "program": "The DFT code and BoltzTraP2 26.3.1", "known_error": "In our tests on 28 metals, its plasma frequencies missed the measured ones by 13% in the median and were mostly too high, most of all in the magnets Fe and FeSn, at 1.7 and 2.6 times the measured."}, "notes": ["BoltzTraP2 interpolated the bands from 351 irreducible k-points. The sums over the Fermi surface are at 300 K, without spin–orbit coupling. The plasma frequency is Drude's, unscreened. All electrons are taken to have one mean free path λ, which isn't calculated. Correlations that make electrons heavier are left out."], "structure": {"cell": {"a": 3.985, "c": 16.543}, "sites": [["Hf", "2a", 0, 0, 0], ["Ti", "4e", 0, 0, 0.2429], ["Al", "2b", 0, 0, 0.5], ["Al", "8g", 0, 0.5, 0.129]], "relaxed_in": "r²SCAN", "starting_structure": "a calculated one from the Alexandria database"}, "values": {"plasma_frequency_eV": 3.97, "rms_fermi_velocity_1e5_m_per_s": 4.32, "resistivity_times_mean_free_path_1e-16_ohm_m2": 14.9, "lowest_plasma_frequency_eV": 3.18, "highest_plasma_frequency_eV": 4.31, "resistivity_times_mean_free_path_along_best_axis_1e-16_ohm_m2": 13.1, "resistivity_times_mean_free_path_along_worst_axis_1e-16_ohm_m2": 20.7}, "ground_state": {"method": "r²SCAN", "program": "dft", "energy_above_hull_meV_per_atom": 15, "magnetic_order": "none"}, "notes_on_the_results": {"notes": ["The plasma frequency is 4.31 eV in the ab plane and 3.18 along c, with a root mean square of 3.97. On their own k-mesh, these sums have 0.53 states per eV and atom at the Fermi level.", "The resistivity times λ is 13.1 × 10⁻¹⁶ Ω m² in the ab plane and 20.7 along c, with a harmonic mean of 14.9."]}, "run_times": {"this_property": ["r²SCAN single point with band energies, 2 runs (8 atoms, 400 k-points): 13 s (bands at 60 k-points) and 22 s (bands at 157 k-points) on 4 vCPUs (AMD EPYC).", "r²SCAN single point with band energies, 3 runs (8 atoms, 400 k-points): from 8 s (bands at 320 k-points) to 16 s (bands at 351 k-points) on 16 vCPUs, summing to 35 s.", "BoltzTraP2, band interpolation and Boltzmann transport, 3 runs (8 atoms, 5 bands): from 3 s (60 irreducible k-points) to 4 s (351 irreducible k-points) on 4 vCPUs (Intel Xeon), summing to 11 s.", "Together these used 12 vCPU-minutes."]}}